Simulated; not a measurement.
{"formula": "CsRbHgF6", "space_group": "P3m1", "property": "band gap", "method": {"name": "HSE06, without phonons or spin–orbit coupling, but for the values that name the coupling", "program": "dft", "known_error": "We have no test on such magnets, and in our tests on 44 magnetic insulators of 3d metals HSE06 missed the measured gap by 0.7 eV on average."}, "notes": ["Whether the gap is direct is judged in the zone of the magnetic cell, which is twice as large as the crystal's primitive cell and folds its bands.", "That is with the moments along c, and is only an estimate, since a magnet's band edges may be other states in the two methods.", "The remaining notes are on the crystal's structure and ground state.", "r²SCAN can choose the wrong magnetic order, or give one to a crystal that really has none."], "structure": {"cell": {"a": 6.241, "c": 4.905}, "sites": [["Cs", "1a", 0, 0, 0], ["Rb", "1b", "1/3", "2/3", 0.4285], ["Hg", "1c", "2/3", "1/3", 0.7125], ["F", "3d", 0.5017, 0.4983, 0.9326], ["F", "3d", 0.828, 0.172, 0.4818]], "relaxed_in": "r²SCAN", "starting_structure": "a calculated one from the Alexandria database"}, "values": {"band_gap_eV": 2.55, "gap_type": "indirect", "least_direct_gap_eV": 2.59, "band_gap_with_spin_orbit_eV": 2.49, "sizes_of_the_largest_moments_within_atomic_spheres_μB": {"Hg": 0.59, "F": 0.24}}, "ground_state": {"method": "r²SCAN", "program": "dft", "energy_above_hull_meV_per_atom": 2, "band_gap_eV": 1.22, "band_gap_with_spin_orbit_eV": 1.16, "magnetic_order": "antiferromagnetic"}, "notes_on_the_results": {"notes": ["The gap with spin–orbit coupling is HSE06's, less the 0.06 eV that the coupling takes from the gap in r²SCAN on this structure."]}, "run_times": {"this_property": ["HSE06 single point with band energies (18 atoms, 30 k-points, bands at 6 k-points, spin-polarised): 2.9 min on 16 vCPUs (Intel Xeon)."]}}